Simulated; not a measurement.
{"formula": "La2Y3Co", "space_group": "P-1", "property": "relaxed structure and formation energy", "method": {"name": "r²SCAN", "program": "dft", "known_error": "On magnetic metals in our tests, it missed measured formation enthalpies by 0.08 eV per atom and volumes by 2% on average. Its competing phases and elements may have used any of our builds. Put on one zero, their energies agreed within 0.13 meV per atom in nine of ten, but about one magnetic run in fifty ended in another state."}, "notes": ["A learned potential took the relaxation's first steps, and DFT finished it. No distortion of lower symmetry was looked for, except any that an order of spins or orbitals brings, so the crystal may be unstable against one.", "The hull is built from a list of measured and predicted phases of these elements, in the same method. Most of those were relaxed by a learned potential and then loosely by DFT, which in a few left the potential's cell as it was.", "In our tests the cohesive energies of 22 transition metals missed by 0.4 eV per atom on average, and a compound carries its elements' errors in proportion.", "The states at the Fermi level are averaged over about 0.1 eV.", "A label such as La1 counts that element's sites, in the structure's order.", "The formation energy is relative to double hcp La, hcp Y (ferromagnetic in r²SCAN, unlike the real metal; the moments lower that metal by about 40 meV per Y atom) and ferromagnetic fcc Co (lower in r²SCAN than its usual form).", "Our list of phases has no other structure of this formula, so none was compared.", "r²SCAN puts the magnetic metals Cr, Fe and Co too low in energy beside many of their compounds, so one that has been made can seem unstable, most of all where that element is among its competing phases. In our tests, the formation energies of CoSb, Co₂P, Zr₂Co, HfCo₂, FeGe, FeSi and Cr₃Si lay about 0.1 to 0.2 eV per atom above measured ones, but those of Pt's alloys with Cr or Fe (CrPt₃, FePt, FePt₃ and Fe₃Pt) lay about as far below.", "r²SCAN can give a metal moments that are too large, or that the real one lacks, and can choose the wrong order."], "values": {"formation_energy_eV_per_atom": 0.037, "energy_above_hull_meV_per_atom": 77, "cohesive_energy_eV_per_atom": 4.12, "band_gap_eV": 0.0, "states_at_fermi_level_per_eV_per_atom": 0.92, "unenhanced_sommerfeld_coefficient_mJ_per_K2_per_mol_of_atoms": 2.16, "density_g_per_cm3": 5.43, "volume_Å3_per_atom": 30.78, "magnetic_order": "antiferromagnetic", "kind_of_order_is_decided_in_this_method": true, "net_moment_μB_per_formula_unit": 0.0, "dimensions_of_bonding": 3, "is_polar": false, "nearest_neighbours_Å": {"Y–Co": 2.57, "La–Co": 2.92, "La–Y": 3.41}, "neighbours": {"La1": "6 Y at 3.41 to 3.99 Å, 5 La at 3.47 to 4.08 Å and 1 Co at 4.04 Å", "La2": "1 Co at 2.92 Å, 5 Y at 3.44 to 4.03 Å and 5 La at 3.47 to 4.08 Å", "Y1": "2 Co at 2.73 and 3.02 Å (108° apart), 5 Y at 3.38 to 3.67 Å and 3 La (1 at 3.41, 1 at 3.50 and 1 at 3.86 Å)", "Y2": "2 Co at 2.77 and 2.97 Å (109° apart), 5 Y at 3.32 to 3.67 Å and 3 La (1 at 3.44, 1 at 3.72 and 1 at 3.76 Å)", "Y3": "2 Co at 2.57 and 2.89 Å (100° apart), 5 Y at 3.36 to 3.65 Å and 4 La at 3.56 to 3.99 Å", "Co": "6 Y at 2.57 to 3.02 Å and 1 La at 2.92 Å"}, "lowest_mixture_of_other_formulas": [{"formula": "La4Co", "space_group": "I4_1/amd", "share_of_atoms": 0.417, "formation_energy_eV_per_atom": -0.05, "structure_is_from": "Alexandria"}, {"formula": "Y", "share_of_atoms": 0.417}, {"formula": "YCo", "space_group": "R-3m", "share_of_atoms": 0.167, "formation_energy_eV_per_atom": -0.116, "structure_is_from": "the Materials Project"}], "energy_above_that_mixture_meV_per_atom": 77}, "structure": {"cell": {"a": 6.737, "b": 6.848, "c": 8.605, "alpha": 80.25, "beta": 71.53, "gamma": 81.68}, "sites": [["La", "2i", 0.1259, 0.1724, 0.0858], ["La", "2i", 0.2826, 0.6668, 0.1514], ["Y", "2i", 0.0969, 0.22, 0.4809], ["Y", "2i", 0.3115, 0.4838, 0.6797], ["Y", "2i", 0.4019, 0.9419, 0.715], ["Co", "2i", 0.3247, 0.8103, 0.4397]], "relaxed_in": "r²SCAN", "before_relaxation": {"source": "a calculated one from the Alexandria database", "space_group": "P-1", "cell": {"a": 6.734, "b": 6.804, "c": 8.513, "alpha": 80.59, "beta": 72.23, "gamma": 81.91}, "sites": [["La", "2i", 0.1203, 0.1694, 0.0894], ["La", "2i", 0.2803, 0.6626, 0.1531], ["Y", "2i", 0.0968, 0.2213, 0.4822], ["Y", "2i", 0.3098, 0.4845, 0.682], ["Y", "2i", 0.4069, 0.9442, 0.7181], ["Co", "2i", 0.3199, 0.8081, 0.4398]]}}, "run_times": {"relaxation_and_ground_state": ["The learned potential PET-OMat, first guess at the structure, which DFT may not use (12 atoms): 8 s on 4 vCPUs (Intel Xeon).", "r²SCAN single point (12 atoms, 32 k-points, spin-polarised): 78 s on 4 vCPUs (Intel Xeon).", "r²SCAN single point, 24 runs: from 20 s (12 atoms, 144 k-points, light settings) to 5.6 min (24 atoms, 72 k-points, spin-polarised, light settings) on 16 vCPUs, summing to 68 min.", "r²SCAN relaxation, 3 runs (spin-polarised): from 4.4 min (12 atoms, 120 k-points, 8 steps) to 9.3 min (24 atoms, 60 k-points, 6 steps) on 16 vCPUs (Intel Xeon), summing to 21 min.", "r²SCAN single point with band energies (24 atoms, 144 k-points, bands at 192 k-points, spin-polarised): 5.8 min on 16 vCPUs (Intel Xeon).", "Together these used 25 vCPU-hours."]}}